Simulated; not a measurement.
{"formula": "Mg2ZrIr", "space_group": "F-43m", "property": "Bader charges", "method": {"name": "r²SCAN, with Bader's analysis of the density", "program": "our DFT code", "known_error": "In our tests on over 100 crystals, our DFT code's and VASP's mean charges of an element differed by 0.01 e in the median, and by about 0.3 e at most, in perchlorates, where our DFT code's match a calculation with all the electrons."}, "notes": ["Sites are numbered by element in the order of the structure's list, and are given only where an element's atoms differ by 0.05 e or more.", "A Bader charge is not an oxidation state: in a salt it's usually smaller, and in an alloy it also counts how the atoms share the space.", "Our own script averages the atoms' charges, and gives any maximum of the density on a bond between two like atoms of a non-metal or metalloid to those atoms.", "Electrons between the atoms, as in an electride, count as an atom's unless the density has a maximum there.", "The values leave out spin–orbit coupling."], "caution": "The crystal's structure or ground state is in some doubt; see the notes after the results.", "values": {"mean_charges_e": {"Mg": 1.49, "Zr": 1.15, "Ir": -4.13}, "charges_of_unlike_sites_e": {"Mg1": 1.55, "Mg2": 1.44}, "mean_basin_volumes_Å3": {"Mg": 6.1, "Zr": 16.8, "Ir": 42.2}}, "structure": {"cell": {"a": 6.577}, "sites": [["Mg", "4a", 0, 0, 0], ["Mg", "4c", 0.25, 0.25, 0.25], ["Zr", "4b", 0.5, 0.5, 0.5], ["Ir", "4d", 0.75, 0.75, 0.75]], "relaxed_in": "r²SCAN", "starting_structure": "a calculated one from the Open Quantum Materials Database"}, "ground_state": {"method": "r²SCAN", "program": "our DFT code", "energy_above_hull_meV_per_atom": 87, "magnetic_order": "ferromagnetic", "kind_of_order_is_decided_in_this_method": false}, "notes_on_the_results": {"notes": ["The remaining notes are on the crystal's structure and ground state.", "The magnetic order is undecided, since the lowest states are too close to rank with confidence. DFT often gives a metal weak moments that the real one lacks, so this one's may not be real.", "The moments vanish in a run with spin–orbit coupling, so the magnetic order that is given may exist only without it."]}, "run_times": {"this_property": ["Our DFT code, r²SCAN single point with Bader charges (4 atoms, 14×14×14 k-mesh, spin-polarised): 46 s on 4 vCPUs (Intel Xeon)."]}}